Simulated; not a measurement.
{"formula": "Ba3CaZn2", "space_group": "P4mm", "property": "surface energy and work function", "of": {"face": "(1 0 0)", "terminations": ["BaCaZn, with Ba2Zn at 2.02 Å beneath it as cut", "Ba2Zn, with BaCaZn at 2.02 Å beneath it as cut"]}, "method": {"name": "r²SCAN on a slab", "program": "dft", "known_error": "In our r²SCAN tests on four faces of Fe and Ni, work functions were 0.25 to 1.0 eV too low, and Fe's mean surface energy matched measurement; other magnets' are untested."}, "notes": ["The slab was started in the crystal's magnetic order, and no other was tried at the face.", "The surface stress is rough: in our test on one face of a metal, it went from 0.8 to 1.9 N/m with the mesh and the thickness.", "Layers, chains or molecules can stay where the learned potential left them, with forces under the limit, so the outer atoms' moves are unsure.", "The slab's two sides differ, so its energy and stress are their means, and any pair of numbers is in the order of the terminations.", "The slab is bare and stoichiometric. A learned potential (PET-OMat) chose its cut and starting positions, from which r²SCAN relaxed it, with its middle held. A reconstruction may have been missed, and no other thickness was tried."], "caution": "The crystal's structure or ground state is in some doubt; see the notes after the results.", "structure": {"cell": {"a": 4.046, "c": 14.718}, "sites": [["Ba", "1a", 0, 0, 0], ["Ba", "1a", 0, 0, 0.2636], ["Ba", "1b", 0.5, 0.5, 0.5285], ["Ca", "1b", 0.5, 0.5, 0.7743], ["Zn", "1a", 0, 0, 0.6709], ["Zn", "1b", 0.5, 0.5, 0.1316]], "relaxed_in": "r²SCAN", "starting_structure": "a calculated one from the Open Quantum Materials Database", "slab": {"atoms": 18, "thickness_A": 12.1, "surface_cell": {"a": 4.05, "b": 14.72, "gamma": 90.0}}}, "values": {"mean_surface_energy_J_per_m2": 0.55, "work_function_eV": [2.81, 2.57], "mean_tensile_surface_stress_averaged_over_directions_N_per_m": 0.1, "outer_atoms_move_out_from_slab_middle_A": [{"Ba": -0.09, "Ca": -0.33, "Zn": -0.07}, {"Ba": -0.02, "Zn": -0.51}]}, "ground_state": {"method": "r²SCAN", "program": "dft", "energy_above_hull_meV_per_atom": 25, "magnetic_order": "ferromagnetic", "kind_of_order_is_decided_in_this_method": false}, "notes_on_the_results": {"notes": ["The cut breaks 10.1 Ba–Zn (3.46 to 3.55 Å), 5.0 Ba–Ba (4.05 Å), 3.4 Ba–Ca (4.38 Å), 3.4 Ca–Zn (3.24 Å) and 1.7 Ca–Ca (4.05 Å) bonds per nm², for the two new faces together.", "Another cut of this face gives 0.55 J/m².", "The remaining notes are on the crystal's structure and ground state.", "The magnetic order is undecided, since a rougher run with opposed spins, which are slight within the atomic spheres, ended near or below parallel spins and wasn't followed up. DFT often gives a metal weak moments that the real one lacks, so this one's may not be real."]}, "run_times": {"this_property": ["The learned potential PET-OMat, first guess at the structure, which DFT may not use (6 atoms): 12 s on 4 vCPUs (AMD EPYC).", "The learned potential PET-OMat, screening and relaxations of candidate slabs, 3 runs (at most 96 atoms): from 29 s (1 face) to 2.0 min (14 faces) on 16 vCPUs (Intel Xeon), summing to 3.4 min.", "r²SCAN relaxation in a fixed cell, 5 runs (spin-polarised, cell with vacuum): from 39 s (6 atoms, 81 k-points, 4 steps) to 16 min (36 atoms, 18 k-points, 4 steps) on 16 vCPUs (Intel Xeon), summing to 44 min.", "r²SCAN single point (6 atoms, 196 k-points, spin-polarised, cell with vacuum): 1.9 min on 4 vCPUs (Intel Xeon).", "r²SCAN single point, 8 runs (spin-polarised): from 83 s (6 atoms, 980 k-points) to 28 min (36 atoms, 28 k-points, cell with vacuum) on 16 vCPUs (Intel Xeon), summing to 65 min.", "Together these used 30 vCPU-hours.", "These runs were for 5 cuts of its faces together."]}}